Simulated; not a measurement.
{"formula": "Tm4O4(BO3)Cl", "space_group": "P2_1/c", "property": "point defect", "of": {"defect": "interstitial H"}, "method": {"name": "HSE06 supercell at one k-point, with the atoms held where r²SCAN left them after a search in PBEsol, and corrected for its size", "program": "VASP 6.6.1, with our DFT code for the band gap and the permittivities, and pydefect 0.10.1 for the correction", "known_error": "Hydrogen's levels were 0.09 eV from measured ones on average in eight semiconductors, though in wide gaps it came out deep where a shallow state is also seen."}, "notes": ["Charges from +1 to −1 were calculated, in a supercell of 104 atoms whose images lie 11.5 Å apart. There, at one mean-value k-point, away from Γ, VASP relaxed twelve defect structures with PBEsol, and then, with r²SCAN, the best at each charge that the defect held. A relaxation stops, often at its first step in the second functional, once it is predicted to gain under 4 meV more in the first or 8 meV in the second, and that gain is counted. One that runs out of steps may have up to 50 meV left. The size correction (after Kumagai and Oba) uses a static permittivity of 9.2 to 12.7 by axis.", "Only its likeliest places were calculated, so a lower one may have been missed. Only the nearest neighbours are listed, so longer bonds may be left out.", "The remaining notes are on the crystal's structure and ground state.", "Tm is calculated as trivalent, with its 4f electrons held in the core, so their moment and levels are left out. Its PAW file is pslibrary's, regenerated with an added f projector that was set by agreement with VASP.", "Tm's empty 4f level may really lie below the conduction band, and narrow the gap.", "The gap in r²SCAN is usually too narrow, unless a real 4f level lies inside it."], "caution": "Some of these results are doubtful; see the notes after them.", "values": {"host_band_gap_eV": 6.53, "stable_charges": [1, -1], "transition_levels": [{"charges": "+1/-1", "above_valence_band_eV": 3.69, "below_conduction_band_eV": 2.84}]}, "structure": {"cell": {"a": 8.403, "b": 7.875, "c": 11.953, "beta": 118.92}, "sites": [["Tm", "4e", 0.0677, 0.1403, 0.4184], ["Tm", "4e", 0.0722, 0.6169, 0.4067], ["Tm", "4e", 0.295, 0.1239, 0.7768], ["Tm", "4e", 0.3178, 0.6147, 0.7778], ["B", "4e", 0.3701, 0.1317, 0.0859], ["O", "4e", 0.04, 0.1226, 0.5971], ["O", "4e", 0.0765, 0.6205, 0.5928], ["O", "4e", 0.1809, 0.1176, 0.2825], ["O", "4e", 0.1874, 0.6374, 0.2716], ["O", "4e", 0.2705, 0.1091, 0.9559], ["O", "4e", 0.3869, 0.2072, 0.6334], ["O", "4e", 0.4415, 0.5022, 0.6674], ["Cl", "4e", 0.3802, 0.6552, 0.0293]], "relaxed_in": "r²SCAN", "starting_structure": "a calculated one from the Materials Project"}, "ground_state": {"method": "r²SCAN", "program": "our DFT code", "energy_above_hull_meV_per_atom": 2, "magnetic_order_without_4f_moments": "none"}, "notes_on_the_results": {"notes": ["VASP then ran HSE06 on three of the defect's structures and on the perfect cell, with the atoms held. Those are the states that were stable in r²SCAN or might become so, and the hybrid hasn't tested any other charge. The valence-band top is the perfect cell's highest level, moved by r²SCAN's step from its k-point to the true top, and the gap of 6.5 eV is HSE06's by our DFT code. The 4f electrons of Tm are held in the core, so any band edge, level or trapping that they would bring is left out.", "As the Fermi level rises through the gap, the defect's charge goes from +1 to −1. (+1/−1) lies 3.69 eV above the valence-band top and 2.84 eV below the conduction-band bottom. It takes more than one electron at once (negative U), and there the charge 0 lies 1.66 eV higher.", "Counting from the valence-band top, the study from r²SCAN's energies, in the same gap, has (+1/−1) at 3.60 eV.", "At a charge of +1, it has 1 O at 1.00 Å. At a charge of −1, it has 1 B at 1.24 Å.", "HSE06 often makes so wide a gap too narrow, by a few tenths of an eV or, in the widest, by over 2 eV, so levels may lie further from one edge or both than is given, and one just inside the true gap may be missed."]}, "run_times": {"this_property": ["Our DFT code, r²SCAN single point (52 atoms, 18 k-points): 16 s on 16 vCPUs (AMD EPYC).", "Our DFT code, HSE06 single point with band energies (52 atoms, 12 k-points, bands at 1 k-point): 3.5 min on 32 vCPUs (AMD EPYC).", "Our DFT code, r²SCAN single point with band energies (52 atoms, 30 k-points, bands at 4 k-points): 17 s on 16 vCPUs (AMD EPYC).", "Our DFT code, r²SCAN DFPT Γ-point phonons, permittivity and Born charges with their ground state (52 atoms, 18 k-points, 32-point k-mesh for the field's response in a reduced basis): 62 min on 16 vCPUs (AMD EPYC).", "pydefect, finite-size charge corrections, 14 runs: 2 to 3 s each on 4 vCPUs, summing to 35 s.", "Its runs, timed or not, include those on the perfect crystal, and the semilocal search for the defect's structures."]}}